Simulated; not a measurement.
{"formula": "MnFeAlSi", "space_group": "Pmmm", "property": "magnetic moments under pressure", "method": {"name": "r²SCAN, from cells of slightly less and more volume with the shape and atoms relaxed, at 0 K", "program": "dft", "known_error": "In our tests of r²SCAN on three strongly magnetic metals, the net moment's fall with pressure was within 12% of the measured one in two of them, but three times too small in YFe₂, and in 29 crystals whose d ln m/d ln V was 1 or more, another meta-GGA found no magnetic order in half, and typically differed by a factor of two in the rest."}, "notes": ["The remaining notes are on the crystal's structure and ground state.", "r²SCAN puts the magnetic metals Cr, Fe and Co too low in energy beside many of their compounds, so one that has been made can seem unstable, most of all where that element is among its competing phases.", "r²SCAN can give a metal moments that are too large, or that the real one lacks, and can choose the wrong order."], "caution": "The crystal's structure or ground state is in some doubt; see the notes after the results.", "structure": {"cell": {"a": 3.629, "b": 3.634, "c": 3.74}, "sites": [["Mn", "1a", 0, 0, 0], ["Fe", "1g", 0, 0.5, 0.5], ["Al", "1d", 0.5, 0, 0.5], ["Si", "1f", 0.5, 0.5, 0]], "relaxed_in": "r²SCAN", "starting_structure": "a calculated one from the Alexandria database"}, "values": {"log_moment_slope_with_log_volume": 1.04, "hydrostatic_bulk_modulus_GPa": 145}, "ground_state": {"method": "r²SCAN", "program": "dft", "energy_above_hull_meV_per_atom": 46, "magnetic_order": "antiferromagnetic"}, "notes_on_the_results": {"notes": ["With 2% less and more volume (steps of 0.02 in ln V), and the shape and atoms relaxed, in the same magnetic order, the pressure changes by +3.04 and −2.76 GPa, which is a bulk modulus of 145 GPa. Each 1% of volume changes a by 0.40%, b by 0.31% and c by 0.30%.", "The integral of the spin density's size, which is 1.42 μB per atom, changes by −2.09% when squeezed and by +2.06% when stretched, so d ln m/d ln V is 1.04.", "The remaining notes are on the crystal's structure and ground state.", "The crystal's relaxation moved far from the starting structure."]}, "run_times": {"this_property": ["r²SCAN relaxation in a fixed cell, 8 runs (8 atoms, 900 k-points, spin-polarised, 1 step): 9 to 32 s each on 16 vCPUs (Intel Xeon), summing to 2.1 min."]}}